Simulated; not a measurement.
{"formula": "CePt4P2", "space_group": "Pnma", "property": "plasma frequency and Fermi velocity", "method": {"name": "r²SCAN", "program": "The DFT code and BoltzTraP2 26.3.1", "known_error": "In our tests on 28 metals, its plasma frequencies missed the measured ones by 13% in the median and were mostly too high, most of all in the magnets Fe and FeSn, at 1.7 and 2.6 times the measured."}, "notes": ["BoltzTraP2 interpolated the bands from 539 irreducible k-points. The sums over the Fermi surface are at 300 K, without spin–orbit coupling. The plasma frequency is Drude's, unscreened. All electrons are taken to have one mean free path λ, which isn't calculated. Correlations that make electrons heavier are left out.", "These are the figures of the magnetic order that is given, and can change much with that order.", "Where Ce's 4f states lie at the Fermi level, their correlation can make the real velocity and plasma frequency far lower.", "The remaining notes are on the crystal's structure and ground state.", "r²SCAN leaves the 4f electron of trivalent Ce at the Fermi level, which can make an insulator a metal. A partly filled 4f shell has several states in r²SCAN, and a calculation can end in one that is up to 0.1 eV per atom above the lowest.", "r²SCAN can give a metal moments that are too large, or that the real one lacks, and can choose the wrong order."], "caution": "The crystal's structure or ground state is in some doubt; see the notes after the results.", "values": {"plasma_frequency_eV": 2.69, "rms_fermi_velocity_1e5_m_per_s": 3.17, "resistivity_times_mean_free_path_1e-16_ohm_m2": 24.3, "lowest_plasma_frequency_eV": 1.23, "highest_plasma_frequency_eV": 3.6, "resistivity_times_mean_free_path_along_best_axis_1e-16_ohm_m2": 13.6, "resistivity_times_mean_free_path_along_worst_axis_1e-16_ohm_m2": 78.0}, "structure": {"cell": {"a": 7.344, "b": 4.17, "c": 15.636}, "sites": [["Ce", "4c", 0.1532, 0.25, 0.1804], ["Pt", "4c", 0.015, 0.25, 0.6816], ["Pt", "4c", 0.0248, 0.25, 0.9416], ["Pt", "4c", 0.2455, 0.25, 0.374], ["Pt", "4c", 0.3719, 0.25, -0.0033], ["P", "4c", 0.1852, 0.25, 0.8072], ["P", "4c", 0.2071, 0.25, 0.5558]], "relaxed_in": "r²SCAN", "starting_structure": "a measured one from the Crystallography Open Database"}, "ground_state": {"method": "r²SCAN", "program": "dft", "energy_above_hull_meV_per_atom": 15, "magnetic_order": "antiferromagnetic", "kind_of_order_is_decided_in_this_method": false}, "notes_on_the_results": {"notes": ["The plasma frequency is 3.60 eV along b, 2.69 along a and 1.23 along c, with a root mean square of 2.69. On their own k-mesh, these sums have 0.47 states per eV and atom at the Fermi level.", "The resistivity times λ is 13.6 × 10⁻¹⁶ Ω m² along b, 27.0 along a and 78.0 along c, with a harmonic mean of 24.3.", "The remaining notes are on the crystal's structure and ground state.", "The magnetic order is undecided, since the lowest states are too close to rank with confidence."]}, "run_times": {"this_property": ["r²SCAN single point with band energies, 12 runs (28 atoms, 180 k-points, spin-polarised): from 2.4 min (bands at 42 k-points) to 5.1 min (bands at 160 k-points) on 16 vCPUs (AMD EPYC), summing to 51 min.", "BoltzTraP2, band interpolation and Boltzmann transport, 4 runs (28 atoms, 28 bands): from 5 s (42 irreducible k-points) to 8 s (539 irreducible k-points) on 4 vCPUs (AMD EPYC), summing to 27 s.", "Together these used 14 vCPU-hours."]}}